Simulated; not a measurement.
{"formula": "ZnBeSe2", "space_group": "Pna2_1", "property": "refractive index and optical absorption", "method": {"name": "r²SCAN by independent particles, moved to HSE06's gap, without excitons, local fields, phonons or spin–orbit coupling", "program": "dft", "known_error": "In our tests on 54 crystals with direct gaps over 1.2 eV, it missed the refractive index measured below the gap by 3% on average, while Abbe numbers were about a quarter too high, and absorption near the edge was often only half the measured."}, "notes": ["The onsets share the error of HSE06's gap. In our tests on 150 semiconductors to which it gave 1 to 4 eV, HSE06 missed the measured gap by 0.3 eV on average, and was up to about 1 eV too narrow in ionic ones.", "The remaining notes are on the crystal's structure and ground state.", "The gap in r²SCAN is typically 20 to 30% too narrow, by our tests."], "caution": "Some of these results are doubtful; see the notes after them.", "structure": {"cell": {"a": 6.584, "b": 7.651, "c": 6.283}, "sites": [["Zn", "4a", 0.0872, 0.1239, 0], ["Be", "4a", 0.0776, 0.6255, 0.0015], ["Se", "4a", 0.0683, 0.6108, 0.6435], ["Se", "4a", 0.0976, 0.1392, 0.6108]], "relaxed_in": "r²SCAN", "starting_structure": "a calculated one from the Alexandria database"}, "values": {"refractive_index_at_long_wavelengths": 2.41, "electronic_permittivity": 5.81, "refractive_index_at_589_nm": 2.52, "refractive_index_at_589_nm_by_polarisation": {"along a": 2.5, "along b": 2.52, "along c": 2.54}, "birefringence_at_long_wavelengths": 0.033, "birefringence_at_589_nm": 0.039, "abbe_number": 19, "onset_of_direct_absorption_at_1_per_μm_eV": 3.7, "onset_above_band_gap_eV": 0.06, "onset_of_direct_absorption_at_10_per_μm_eV": 4.49, "direct_absorption_at_589_nm_per_μm": 0, "efficiency_of_an_ideal_solar_cell_0.5_μm_thick_by_direct_absorption_percent": 0.5}, "ground_state": {"method": "r²SCAN", "program": "dft", "energy_above_hull_meV_per_atom": 13, "magnetic_order": "none"}, "notes_on_the_results": {"notes": ["Every transition is moved up by 0.47 eV, which makes the least direct gap 3.64 eV, as in HSE06. That is also its band gap.", "The transition across r²SCAN's least direct gap, at Γ, is allowed: its Kane energy 2|p|²/m is 8.30 eV, as a mean over polarisations (12 along a, 13 along b and 0.00 along c). That is summed over the 2 transitions within about 0.03 eV of the lowest. Another strong transition lies only 0.13 eV higher, and isn't counted.", "Some polarisation reaches 1 per μm at 3.67 eV, and at 3.79 eV all of them do, a spread of 0.12 eV. By axis, it is first reached at 3.67 eV along a, 3.68 eV along b and 3.79 eV along c.", "Up to 11 eV, the mean ε₂, smoothed, has a peak of 12 at 7.0 eV.", "Spin–orbit coupling, which is left out, narrows the least direct gap by 0.14 eV, and may move the onsets by as much."]}, "run_times": {"this_property": ["HSE06 single point with band energies (16 atoms, 3×3×3 k-mesh, bands at 3 k-points): 33 s on 16 vCPUs (AMD EPYC).", "r²SCAN single point with independent-particle optics, 2 runs (16 atoms, 54 k-points): 33 s (1 k-point for the optics, 30 empty bands) and 20 min (62 empty bands) on 4 vCPUs.", "Together these used 93 vCPU-minutes."]}}